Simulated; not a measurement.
{"material": "amorphous SiO₂/largely crystalline HfO₂ with an oxide layer of 75% Dy and 25% Nb", "family": "dipole layers between amorphous silica and largely crystalline hafnia", "design": {"dopant": "Dy", "codopant": "Nb", "share": 25}, "added_cations_1e14_per_cm2": {"Dy": 5.44, "Nb": 1.81}, "method": "Learned potentials made this structure. NEP89 quenched the two films, and PET-MAD relaxed them, and then, with every mass set to 25 u, melted the middle of the stack at 5000 K, held it at 3200 K for 4.5 ps, cooled it to 1400 K in 9 ps and then to 100 K, and relaxed it. r²SCAN in our DFT code at 500 eV (PAW, Γ point, dipole correction) then relaxed it for up to 12 steps, towards 0.12 eV/Å. Atoms tagged 0 stayed where the potentials put them, and those tagged 2 moved as one body. The undoped stacks' and crystalline oxides' values were calculated beforehand in our DFT code, with the same PAW files. A threshold shift is the vacuum step of a blank, which is the same stack with a layer of HfO₂, less this stack's. The learned potential is poor for open 4f shells, so it melted Y in place of Dy, and only the DFT relaxation tells the two apart. There Dy is trivalent, with its 4f electrons held in the core, so their levels are left out of the gap.", "check_against_measurements": "This method missed its check: for six elements, differences between mean shifts were 0.32 V off, where 0.25 was allowed and predicting no change gives 0.44. That supports a large change's direction, and not its size. The other quantities are unchecked. Measured with Dy alone, in other stacks: about −0.25 V from a 1 nm cap, of which an unknown share reached the interface (Van Elshocht et al., Journal of Vacuum Science and Technology B 27, 209, 2009). No measured shift was compared for Nb.", "limits": "There is no silicon channel, gate metal or fixed charge, and the layer was put at the interface by hand. The potentials have no explicit long-range electrostatics. PET-MAD's energies favour large dipoles more than r²SCAN's do, so it probably exaggerates differences between layers. The slab's free faces can set its gap. The melt's height is fixed by an assumed volume for each oxide, which the added thickness mostly repeats.", "note": "This is one small glass. Its step scatters from glass to glass by 0.6 to 1.2 V, depending on the layer, so only the mean of many is a prediction. A state's shares are as our DFT code divides it among the atoms, and another division would give other shares.", "caution": "Some of these results are doubtful; see the notes after them.", "zero_of_the_shifts": "The blank only adds HfO₂ to HfO₂, which should shift nothing, yet its vacuum step lies 0.26 ± 0.05 V from that of the stack with no layer, for an unknown cause. So the zero of these shifts is unsure by about that much, and those from the blank were mostly more negative than the measured ones.", "threshold_shift_of_all_cells_V": {"mean": -0.32, "standard_error": 0.066, "cells": 128, "mean_from_the_stack_with_no_layer": -0.056}, "r2SCAN": {"vacuum_step_hafnia_less_silica_eV": -1.12, "slab_gap_eV": 3.524, "highest_filled_state_shares": {"Si": 0.0, "O": 0.94, "Hf": 0.04, "Dy": 0.01, "Nb": 0.0}, "lowest_empty_state_shares": {"Si": 0.01, "O": 0.34, "Hf": 0.01, "Dy": 0.02, "Nb": 0.62}, "threshold_shift_V": -0.408, "largest_force_left_eV_per_angstrom": 0.077, "dopants": {"Dy": {"effective_coordination_number": 4.66, "oxygen_bond_angstrom": 2.212, "share_of_its_oxygens_on_Si": 0.59, "share_of_its_oxygens_on_Hf": 0.3}, "Nb": {"effective_coordination_number": 3.79, "oxygen_bond_angstrom": 1.854, "share_of_its_oxygens_on_Si": 0.25, "share_of_its_oxygens_on_Hf": 0.38}}, "Si_O_Si_bridges": 41, "oxygens_on_one_Si": 14, "O_O_bonds": 0}, "structure_from_the_learned_potentials": {"cell_angstrom": [10.5, 10.5, 29.0], "elements": "Si O O O O O O O O O Si O Si O O Si Si Si O O O O Si O O O O O Si O O Si O O O Si Si O O O O O O O O Si O Si O O Si Si Si O Si Si Si Si O O Si O O Si O O O Si O O Si O O O Hf Hf Hf O O Hf Hf O O O O Hf O O O Hf O O Hf O O O Hf O O Hf Hf Hf O Hf O O O O Hf O Hf O O O Hf Hf O O O O Hf O Hf O Hf O O O O Hf O O O O O O O Hf O O O O Hf Hf Dy Dy Dy O Dy O O O O O O O O Nb O O Dy O O O Dy Nb", "tags": "1011111110001011000010010010010011111100010010001011111110001100110001112112111111112222111212121212212112212222211121222121221212221121112112221111111111111111111111", "positions_angstrom": [[6.845, 4.168, 10.87], [1.604, 3.578, 8.412], [9.133, 1.431, 9.559], [2.172, 6.333, 14.03], [8.269, 3.678, 10.345], [8.007, 9.635, 9.54], [1.474, 0.914, 12.446], [5.916, 4.526, 9.626], [5.502, 9.242, 10.304], [5.848, 6.997, 8.775], [1.526, 3.075, 6.879], [8.261, 9.441, 5.148], [9.329, 2.492, 10.775], [1.726, 1.472, 6.814], [9.646, 6.363, 12.057], [8.92, 9.386, 15.103], [8.939, 3.014, 5.794], [4.393, 4.19, 6.821], [9.164, 0.213, 7.271], [5.529, 4.785, 5.763], [3.163, 3.273, 10.529], [5.599, 0.946, 5.976], [9.341, 0.075, 5.653], [2.708, 8.996, 13.903], [7.541, 5.536, 7.332], [2.897, 3.779, 6.215], [4.612, 7.355, 13.35], [0.413, 10.182, 5.391], [8.28, 0.438, 8.591], [7.591, 8.032, 11.549], [4.138, 5.215, 8.054], [7.196, 8.347, 5.78], [1.57, 5.27, 10.608], [3.834, 2.043, 12.703], [0.384, 9.282, 10.182], [7.043, 9.437, 10.823], [1.606, 9.043, 9.202], [6.38, 4.187, 18.182], [1.435, 9.415, 7.631], [3.192, 10.084, 5.743], [8.231, 4.339, 5.091], [8.924, 2.152, 12.285], [5.116, 2.912, 7.517], [6.744, 0.899, 8.306], [8.436, 6.66, 9.503], [7.1, 5.345, 5.773], [7.702, 2.66, 6.818], [7.386, 6.855, 8.276], [2.892, 9.799, 9.92], [7.171, 6.848, 5.092], [4.357, 2.408, 11.22], [4.963, 5.764, 9.28], [1.671, 3.738, 10.022], [7.148, 5.595, 11.615], [4.419, 10.209, 9.587], [8.391, 6.621, 11.126], [2.324, 1.881, 13.345], [1.708, 10.411, 6.375], [7.702, 8.119, 7.309], [9.097, 1.572, 5.002], [3.043, 7.456, 13.347], [2.291, 7.586, 11.826], [4.488, 10.1, 7.972], [6.295, 1.896, 7.115], [2.028, 7.448, 9.191], [0.381, 3.034, 10.696], [5.653, 8.899, 5.798], [4.717, 10.113, 6.363], [10.487, 3.394, 6.305], [4.658, 1.193, 10.218], [2.45, 6.629, 10.497], [4.016, 6.212, 10.489], [4.637, 5.938, 23.998], [1.1, 2.393, 20.386], [4.874, 9.209, 18.657], [6.076, 9.441, 22.471], [8.341, 1.76, 16.665], [3.564, 2.448, 20.048], [8.851, 9.143, 19.644], [7.582, 0.807, 19.828], [5.257, 5.997, 18.362], [2.63, 1.192, 14.865], [6.329, 2.456, 20.314], [1.011, 9.428, 20.316], [2.195, 5.94, 23.946], [0.825, 2.44, 22.466], [9.887, 9.44, 23.997], [4.961, 0.691, 22.18], [1.387, 5.907, 20.34], [4.905, 2.578, 18.457], [1.222, 0.643, 18.401], [10.21, 7.69, 22.183], [10.367, 2.336, 18.755], [4.962, 7.689, 22.184], [5.346, 0.189, 14.295], [10.211, 4.191, 22.182], [10.372, 9.526, 18.38], [2.195, 2.44, 23.939], [7.248, 2.953, 15.502], [8.741, 4.188, 23.575], [6.078, 2.44, 22.476], [7.729, 4.124, 19.766], [9.887, 5.939, 23.997], [7.681, 7.573, 19.9], [8.882, 2.435, 20.233], [4.961, 4.188, 22.183], [2.237, 0.687, 21.984], [0.417, 4.931, 15.693], [0.826, 5.941, 22.471], [2.195, 9.443, 23.944], [3.489, 4.187, 23.572], [7.446, 2.442, 23.953], [7.489, 4.185, 21.99], [3.75, 2.874, 16.951], [2.324, 4.091, 19.918], [2.129, 7.739, 19.835], [7.489, 0.695, 21.991], [10.33, 2.112, 16.601], [7.488, 7.689, 21.99], [4.636, 9.439, 23.995], [3.489, 0.688, 23.569], [7.223, 5.312, 14.24], [6.075, 5.938, 22.473], [8.89, 3.634, 18.054], [3.49, 7.688, 23.573], [7.446, 9.443, 23.944], [9.668, 9.234, 16.55], [2.239, 4.191, 21.985], [6.296, 9.601, 20.226], [8.74, 7.689, 23.573], [9.889, 2.438, 23.995], [10.21, 0.689, 22.179], [3.768, 7.397, 18.628], [8.804, 5.943, 19.562], [4.636, 2.437, 23.998], [4.265, 9.386, 16.614], [4.23, 0.612, 18.591], [2.598, 0.652, 19.898], [7.446, 5.941, 23.946], [9.085, 0.736, 18.387], [6.285, 5.902, 20.285], [2.238, 7.689, 21.989], [0.826, 9.44, 22.47], [8.741, 0.689, 23.574], [7.197, 1.489, 13.431], [0.485, 5.18, 13.572], [10.223, 5.675, 17.625], [5.433, 5.794, 16.363], [1.738, 3.139, 16.101], [8.31, 0.476, 15.116], [3.504, 9.316, 20.135], [0.785, 7.688, 18.3], [8.294, 5.957, 16.702], [6.718, 1.362, 17.996], [7.071, 0.026, 11.961], [6.392, 7.772, 18.365], [3.933, 4.694, 19.013], [7.036, 4.881, 15.989], [1.664, 3.29, 13.777], [9.917, 9.238, 13.858], [0.79, 9.452, 12.294], [1.139, 3.949, 18.262], [7.625, 8.461, 14.937], [5.872, 3.073, 11.658], [6.679, 7.254, 13.55], [3.828, 10.166, 15.024]]}, "structure_after_r2SCAN": {"cell_angstrom": [10.5, 10.5, 29.0], "elements": "Si O O O O O O O O O Si O Si O O Si Si Si O O O O Si O O O O O Si O O Si O O O Si Si O O O O O O O O Si O Si O O Si Si Si O Si Si Si Si O O Si O O Si O O O Si O O Si O O O Hf Hf Hf O O Hf Hf O O O O Hf O O O Hf O O Hf O O O Hf O O Hf Hf Hf O Hf O O O O Hf O Hf O O O Hf Hf O O O O Hf O Hf O Hf O O O O Hf O O O O O O O Hf O O O O Hf Hf Dy Dy Dy O Dy O O O O O O O O Nb O O Dy O O O Dy Nb", "tags": "1011111110001011000010010010010011111100010010001011111110001100110001112112111111112222111212121212212112212222211121222121221212221121112112221111111111111111111111", "positions_angstrom": [[6.779, 4.12, 10.868], [1.604, 3.578, 8.412], [9.14, 1.403, 9.575], [1.893, 6.288, 14.026], [8.195, 3.614, 10.346], [7.974, 9.621, 9.526], [1.366, 0.86, 12.284], [5.891, 4.503, 9.608], [5.44, 9.219, 10.29], [5.848, 6.997, 8.775], [1.526, 3.075, 6.879], [8.261, 9.441, 5.148], [9.28, 2.464, 10.801], [1.726, 1.472, 6.814], [9.56, 6.302, 12.061], [8.737, 9.19, 14.958], [8.939, 3.014, 5.794], [4.393, 4.19, 6.821], [9.164, 0.213, 7.271], [5.529, 4.785, 5.763], [3.089, 3.254, 10.545], [5.599, 0.946, 5.976], [9.341, 0.075, 5.653], [2.55, 8.913, 13.864], [7.541, 5.536, 7.332], [2.897, 3.779, 6.215], [4.414, 7.16, 13.433], [0.413, 10.182, 5.391], [8.28, 0.438, 8.591], [7.482, 7.979, 11.514], [4.138, 5.215, 8.054], [7.196, 8.347, 5.78], [1.53, 5.273, 10.543], [3.726, 1.978, 12.687], [0.341, 9.165, 10.141], [6.987, 9.401, 10.791], [1.592, 9.005, 9.186], [6.061, 3.833, 18.1], [1.435, 9.415, 7.631], [3.192, 10.084, 5.743], [8.231, 4.339, 5.091], [8.851, 2.136, 12.309], [5.116, 2.912, 7.517], [6.744, 0.899, 8.306], [8.428, 6.635, 9.499], [7.1, 5.345, 5.773], [7.702, 2.66, 6.818], [7.386, 6.855, 8.276], [2.842, 9.806, 9.911], [7.171, 6.848, 5.092], [4.272, 2.378, 11.222], [4.962, 5.761, 9.277], [1.614, 3.732, 10.019], [7.089, 5.556, 11.592], [4.37, 10.203, 9.582], [8.335, 6.601, 11.114], [2.185, 1.787, 13.256], [1.708, 10.411, 6.375], [7.702, 8.119, 7.309], [9.097, 1.572, 5.002], [2.856, 7.352, 13.368], [2.232, 7.524, 11.802], [4.488, 10.1, 7.972], [6.295, 1.896, 7.115], [2.087, 7.436, 9.149], [0.309, 3.065, 10.701], [5.653, 8.899, 5.798], [4.717, 10.113, 6.363], [10.487, 3.394, 6.305], [4.613, 1.189, 10.202], [2.442, 6.603, 10.467], [4.01, 6.184, 10.493], [4.296, 5.562, 23.919], [0.768, 2.029, 20.314], [4.548, 8.844, 18.595], [5.735, 9.065, 22.393], [8.028, 1.445, 16.62], [3.229, 2.093, 20.001], [8.519, 8.737, 19.492], [7.247, 0.444, 19.746], [4.912, 5.633, 18.297], [2.392, 1.04, 14.75], [5.995, 2.09, 20.239], [0.668, 9.063, 20.233], [1.854, 5.564, 23.868], [0.484, 2.064, 22.387], [9.547, 9.064, 23.919], [4.62, 0.315, 22.101], [1.045, 5.537, 20.244], [4.574, 2.224, 18.411], [0.915, 0.29, 18.326], [9.869, 7.314, 22.105], [10.053, 1.971, 18.687], [4.621, 7.313, 22.106], [5.163, 0.089, 14.282], [9.87, 3.815, 22.103], [10.065, 9.178, 18.273], [1.854, 2.064, 23.861], [6.995, 2.688, 15.452], [8.4, 3.812, 23.496], [5.738, 2.064, 22.398], [7.395, 3.759, 19.698], [9.547, 5.563, 23.919], [7.346, 7.2, 19.825], [8.549, 2.066, 20.164], [4.62, 3.812, 22.105], [1.896, 0.311, 21.906], [0.126, 4.656, 15.66], [0.486, 5.565, 22.393], [1.854, 9.067, 23.866], [3.148, 3.811, 23.494], [7.105, 2.066, 23.875], [7.148, 3.809, 21.912], [3.407, 2.447, 16.903], [1.992, 3.724, 19.846], [1.786, 7.375, 19.753], [7.148, 0.319, 21.912], [10.023, 1.779, 16.533], [7.147, 7.313, 21.911], [4.295, 9.063, 23.917], [3.148, 0.312, 23.491], [6.952, 5.057, 14.185], [5.734, 5.562, 22.395], [8.569, 3.276, 17.991], [3.149, 7.312, 23.495], [7.105, 9.067, 23.866], [9.474, 9.0, 16.404], [1.898, 3.815, 21.907], [5.975, 9.223, 20.159], [8.4, 7.313, 23.495], [9.548, 2.062, 23.916], [9.869, 0.313, 22.101], [3.428, 7.033, 18.549], [8.47, 5.563, 19.525], [4.296, 2.061, 23.92], [4.039, 9.161, 16.549], [3.94, 0.257, 18.598], [2.275, 0.289, 19.837], [7.105, 5.565, 23.868], [8.768, 0.381, 18.323], [5.94, 5.525, 20.208], [1.898, 7.313, 21.911], [0.485, 9.064, 22.391], [8.401, 0.313, 23.496], [7.062, 1.438, 13.394], [0.29, 5.037, 13.578], [9.912, 5.331, 17.612], [5.107, 5.455, 16.302], [1.403, 2.821, 16.031], [8.054, 0.241, 15.013], [3.159, 8.944, 20.061], [0.458, 7.334, 18.211], [7.971, 5.665, 16.703], [6.402, 1.014, 17.926], [7.009, -0.002, 11.915], [6.05, 7.397, 18.3], [3.6, 4.305, 18.923], [6.734, 4.603, 15.931], [1.51, 3.182, 13.714], [9.757, 9.153, 13.727], [0.717, 9.367, 12.252], [0.815, 3.583, 18.187], [7.503, 8.187, 14.794], [5.776, 3.059, 11.663], [6.484, 7.01, 13.441], [3.653, 10.065, 15.012]]}, "notes_on_the_results": {"known_limit": "Where our DFT code holds a lanthanide's 4f shell in the core, it uses pslibrary's PAW files with an added f projector. That projector was set by agreement with VASP, so a repeat in VASP isn't wholly independent. "}, "run_times": ["melt and quench of 2 cells with the learned potential PET-MAD, 64 runs (166 atoms): 2,020 to 5,031 s each on 4 vCPUs (AMD EPYC, Intel Xeon).", "r²SCAN relaxation in our DFT code, 128 runs (166 atoms): 117 to 952 s each on 16 vCPUs (AMD EPYC, Intel Xeon).", "HSE06 single point in our DFT code, 4 runs (166 atoms): 514 to 1,185 s each on 16 vCPUs (AMD EPYC, Intel Xeon)."]}